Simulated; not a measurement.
{"series": "Core levels of the products of the adsorption of compounds of Ga on bare Cu(111)", "what_changes": "the ligands", "about": "These values are gathered from the members' own records, and the series may have further members that aren't given here. A pair of members is compared in the methods that have both. The methods disagree on it if two put it in opposite orders, each by more than any stated margin, and it's otherwise too close to tell if one is within that margin. Signs are counted likewise. A percentage is null where the mean size is within the margin. Agreement between methods doesn't show that they're right.", "quantities": [{"quantity": "Ga 2p3/2 binding energy from the Fermi level, in eV", "methods_and_checks": ["Plane-wave PAW DFT in VASP 6.6.1, as the difference of total energies with and without a core hole, corrected on a surface for the hole's periodic images. Each functional takes the same structure, which r²SCAN+rVV10 in our DFT code relaxed, mostly from a learned potential's proposal. Each element's binding energies are tied to one measured line, so the functionals' agreement on their size shows little, and it's their changes between members that test them. The runs have a frozen core, and on our test molecules r²SCAN's 2p shifts of Al, Si, P and S were on average 6 to 7% larger than all-electron PySCF's, by up to 0.6 eV, and some metals' were off by as large a share or more. A small shift whose initial- and final-state parts nearly cancel can be off by a larger one. A member with unlike atoms of an element gives the sort that its note names. Unless the quantity names an element, that atom can be of another element from one member to the next, as the one that binds comes first. Outside metals each face has its own zero, its vacuum level, so a change of binding energy between faces includes that of their potentials, and spectra wouldn't show it as it stands. Members can differ in their site and coverage, and their own records have the known errors."], "members": [{"member": "GaCl3", "note": "2p3/2 of Ga in ClGa, bonded to Cl, and to 3 Cu of the surface; its sort is unchecked against measurements", "r²SCAN": 1116.89, "RPBE": 1116.88, "PBEsol": 1116.86}, {"member": "GaBr3", "note": "2p3/2 of Ga in BrGa, bonded to Br, and to 3 Cu of the surface; its sort is unchecked against measurements", "r²SCAN": 1116.86, "RPBE": 1116.86, "PBEsol": 1116.84}, {"member": "GaI3", "note": "2p3/2 of Ga, bonded to 3 Cu of the surface; its sort is unchecked against measurements", "r²SCAN": 1116.56, "RPBE": 1116.6, "PBEsol": 1116.6}], "agreement": {"margin": 0.1, "all methods": {"on_each_member's_sign": {"agree": 3, "disagree": 0}, "on_each_pair's_order": {"agree": 2, "disagree": 0, "too_close_to_tell": 1}}, "RPBE against r²SCAN": {"on_each_member's_sign": {"agree": 3, "disagree": 0}, "on_each_pair's_order": {"agree": 2, "disagree": 0, "too_close_to_tell": 1}, "mean_difference": 0.01, "mean_absolute_difference_as_percent_of_the_mean_size": 0.0, "mean_absolute_difference_in_changes_between_members_as_percent_of_their_mean_size": 15.2}, "PBEsol against r²SCAN": {"on_each_member's_sign": {"agree": 3, "disagree": 0}, "on_each_pair's_order": {"agree": 2, "disagree": 0, "too_close_to_tell": 1}, "mean_difference": -0.00333, "mean_absolute_difference_as_percent_of_the_mean_size": 0.0, "mean_absolute_difference_in_changes_between_members_as_percent_of_their_mean_size": 21.2}}}, {"quantity": "shift from the substrate's own line, of a surface atom that the species has changed, in eV", "methods_and_checks": ["Plane-wave PAW DFT in VASP 6.6.1, as the difference of total energies with and without a core hole, corrected on a surface for the hole's periodic images. Each functional takes the same structure, which r²SCAN+rVV10 in our DFT code relaxed, mostly from a learned potential's proposal. Each element's binding energies are tied to one measured line, so the functionals' agreement on their size shows little, and it's their changes between members that test them. The runs have a frozen core, and on our test molecules r²SCAN's 2p shifts of Al, Si, P and S were on average 6 to 7% larger than all-electron PySCF's, by up to 0.6 eV, and some metals' were off by as large a share or more. A small shift whose initial- and final-state parts nearly cancel can be off by a larger one. A member with unlike atoms of an element gives the sort that its note names. Unless the quantity names an element, that atom can be of another element from one member to the next, as the one that binds comes first. Outside metals each face has its own zero, its vacuum level, so a change of binding energy between faces includes that of their potentials, and spectra wouldn't show it as it stands. Members can differ in their site and coverage, and their own records have the known errors."], "members": [{"member": "GaCl3", "note": "2p3/2 of surface Cu bonded to 9 Cu, and to Cl of the species; its sort is unchecked against measurements", "r²SCAN": -0.24, "RPBE": -0.24, "PBEsol": -0.24}, {"member": "GaBr3", "note": "2p3/2 of surface Cu bonded to 9 Cu, and to Ga of the species; its sort is unchecked against measurements", "r²SCAN": 0.14, "RPBE": 0.14, "PBEsol": 0.13}, {"member": "GaI3", "note": "2p3/2 of surface Cu bonded to 9 Cu, and to Ga of the species; its sort is unchecked against measurements", "r²SCAN": 0.14, "RPBE": 0.14, "PBEsol": 0.13}], "agreement": {"margin": 0.1, "all methods": {"on_each_member's_sign": {"agree": 3, "disagree": 0}, "on_each_pair's_order": {"agree": 2, "disagree": 0, "too_close_to_tell": 1}}, "RPBE against r²SCAN": {"on_each_member's_sign": {"agree": 3, "disagree": 0}, "on_each_pair's_order": {"agree": 2, "disagree": 0, "too_close_to_tell": 1}, "mean_difference": 0.0, "mean_absolute_difference_as_percent_of_the_mean_size": 0.0, "mean_absolute_difference_in_changes_between_members_as_percent_of_their_mean_size": 0.0}, "PBEsol against r²SCAN": {"on_each_member's_sign": {"agree": 3, "disagree": 0}, "on_each_pair's_order": {"agree": 2, "disagree": 0, "too_close_to_tell": 1}, "mean_difference": -0.00667, "mean_absolute_difference_as_percent_of_the_mean_size": 3.8, "mean_absolute_difference_in_changes_between_members_as_percent_of_their_mean_size": 2.6}}}, {"quantity": "shift of the named atom's line from the free molecule's, in eV", "methods_and_checks": ["Plane-wave PAW DFT in VASP 6.6.1, as the difference of total energies with and without a core hole, corrected on a surface for the hole's periodic images. Each functional takes the same structure, which r²SCAN+rVV10 in our DFT code relaxed, mostly from a learned potential's proposal. Each element's binding energies are tied to one measured line, so the functionals' agreement on their size shows little, and it's their changes between members that test them. The runs have a frozen core, and on our test molecules r²SCAN's 2p shifts of Al, Si, P and S were on average 6 to 7% larger than all-electron PySCF's, by up to 0.6 eV, and some metals' were off by as large a share or more. A small shift whose initial- and final-state parts nearly cancel can be off by a larger one. A member with unlike atoms of an element gives the sort that its note names. Unless the quantity names an element, that atom can be of another element from one member to the next, as the one that binds comes first. Outside metals each face has its own zero, its vacuum level, so a change of binding energy between faces includes that of their potentials, and spectra wouldn't show it as it stands. Members can differ in their site and coverage, and their own records have the known errors."], "members": [{"member": "GaBr3", "note": "2p3/2 of Ga in BrGa, bonded to Br, and to 3 Cu of the surface; counted from free GaBr3's Ga bonded to 3 Br; its sort is unchecked against measurements", "r²SCAN": -4.04, "RPBE": -3.96, "PBEsol": -3.75}, {"member": "GaI3", "note": "2p3/2 of Ga, bonded to 3 Cu of the surface; counted from free GaI3's Ga bonded to 3 I; its sort is unchecked against measurements", "r²SCAN": -3.75, "RPBE": -3.66, "PBEsol": -3.43}], "agreement": {"margin": 0.1, "all methods": {"on_each_member's_sign": {"agree": 2, "disagree": 0}, "on_each_pair's_order": {"agree": 1, "disagree": 0}}, "RPBE against r²SCAN": {"on_each_member's_sign": {"agree": 2, "disagree": 0}, "on_each_pair's_order": {"agree": 1, "disagree": 0}, "mean_difference": 0.085, "mean_absolute_difference_as_percent_of_the_mean_size": 2.2, "mean_absolute_difference_in_changes_between_members_as_percent_of_their_mean_size": 3.4}, "PBEsol against r²SCAN": {"on_each_member's_sign": {"agree": 2, "disagree": 0}, "on_each_pair's_order": {"agree": 1, "disagree": 0}, "mean_difference": 0.305, "mean_absolute_difference_as_percent_of_the_mean_size": 7.8, "mean_absolute_difference_in_changes_between_members_as_percent_of_their_mean_size": 10.3}}}]}